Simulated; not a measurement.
{"material": "amorphous SiO₂/largely crystalline HfO₂ with an oxide layer of 75% Mo and 25% Ta", "family": "dipole layers between amorphous silica and largely crystalline hafnia", "design": {"dopant": "Ta", "codopant": "Mo", "share": 75}, "added_cations_1e14_per_cm2": {"Mo": 5.44, "Ta": 1.81}, "method": "Learned potentials made this structure. NEP89 quenched the two films, and PET-MAD relaxed them, and then, with every mass set to 25 u, melted the middle of the stack at 5000 K, held it at 3200 K for 4.5 ps, cooled it to 1400 K in 9 ps and then to 100 K, and relaxed it. r²SCAN at 500 eV (PAW, Γ point, dipole correction) then relaxed it for up to 12 steps, towards 0.12 eV/Å. Atoms tagged 0 stayed where the potentials put them, and those tagged 2 moved as one body. The undoped stacks' and crystalline oxides' values were calculated beforehand in the DFT code, with the same PAW files. A threshold shift is the vacuum step of a blank, which is the same stack with a layer of HfO₂, less this stack's.", "check_against_measurements": "This method missed its check: for six elements, differences between mean shifts were 0.32 V off, where 0.25 was allowed and predicting no change gives 0.44. That supports a large change's direction, and not its size. The other quantities are unchecked. No measured shift was compared for Mo.", "limits": "There is no silicon channel, gate metal or fixed charge, and the layer was put at the interface by hand. The potentials have no explicit long-range electrostatics. PET-MAD's energies favour large dipoles more than r²SCAN's do, so it probably exaggerates differences between layers. The slab's free faces can set its gap. The melt's height is fixed by an assumed volume for each oxide, which the added thickness mostly repeats.", "note": "This is one small glass. Its step scatters from glass to glass by 0.6 to 1.2 V, depending on the layer, so only the mean of many is a prediction. A state's shares are as the DFT code divides it among the atoms, and another division would give other shares.", "zero_of_the_shifts": "The blank only adds HfO₂ to HfO₂, which should shift nothing, yet its vacuum step lies 0.26 ± 0.05 V from that of the stack with no layer, for an unknown cause. So the zero of these shifts is unsure by about that much, and those from the blank were mostly more negative than the measured ones.", "threshold_shift_of_all_cells_V": {"mean": -0.42, "standard_error": 0.08, "cells": 127, "mean_from_the_stack_with_no_layer": -0.156}, "r2SCAN": {"vacuum_step_hafnia_less_silica_eV": -0.363, "slab_gap_eV": 1.719, "highest_filled_state_shares": {"Si": 0.0, "O": 0.96, "Hf": 0.03, "Ta": 0.0, "Mo": 0.01}, "lowest_empty_state_shares": {"Si": 0.02, "O": 0.36, "Hf": 0.0, "Ta": 0.03, "Mo": 0.6}, "threshold_shift_V": -1.055, "largest_force_left_eV_per_angstrom": 0.112, "dopants": {"Mo": {"effective_coordination_number": 4.18, "oxygen_bond_angstrom": 1.812, "share_of_its_oxygens_on_Si": 0.15, "share_of_its_oxygens_on_Hf": 0.35}, "Ta": {"effective_coordination_number": 5.51, "oxygen_bond_angstrom": 1.974, "share_of_its_oxygens_on_Si": 0.08, "share_of_its_oxygens_on_Hf": 0.42}}, "Si_O_Si_bridges": 45, "oxygens_on_one_Si": 6, "O_O_bonds": 0}, "structure_from_the_learned_potentials": {"cell_angstrom": [10.5, 10.5, 31.0], "elements": "Si O O Si Si Si Si O O Si Si O Si O O O O O O Si O O Si O O O O Si O Si O Si O O O O O O Si O O O Si O Si O Si Si O Si O Si Si O O Si O O O O O O O Si O Si O O O O O O O O O Hf Hf Hf O O O Hf O Hf O Hf O Hf Hf Hf O O O Hf O O Hf Hf O O Hf Hf O O O Hf O O Hf O O Hf O O O O O Hf Hf O O Hf O O Hf O O Hf Hf O O O O O O O O O O O Hf O O O O O Ta Mo O O O O O O O O O O O Mo O Mo O Mo Ta O O O Mo O O O Mo O O", "tags": "0001100000110101011101100110010111110111010011111000110111100100101010101212122222122221221121121121212111221112112121221122122221112112112111221111111111111111111111111111111", "positions_angstrom": [[0.76, 0.581, 6.12], [4.452, 4.374, 8.286], [8.65, 3.185, 7.009], [4.096, 3.714, 12.308], [8.811, 5.476, 10.233], [4.683, 7.5, 6.819], [5.706, 1.906, 6.212], [0.191, 9.733, 6.827], [2.17, 0.05, 5.467], [8.631, 1.666, 6.42], [5.298, 7.416, 11.746], [4.74, 6.797, 10.362], [9.533, 9.768, 7.969], [7.294, 10.438, 19.647], [4.379, 6.017, 6.207], [10.086, 4.527, 14.876], [1.183, 1.844, 7.045], [2.766, 10.303, 12.005], [7.857, 4.661, 11.268], [9.397, 10.021, 10.967], [5.341, 3.475, 5.948], [7.89, 0.12, 10.902], [6.842, 4.852, 12.512], [3.704, 10.429, 7.722], [3.813, 7.754, 8.175], [5.395, 0.459, 11.901], [10.003, 6.222, 11.09], [9.352, 4.511, 7.613], [2.787, 3.875, 6.309], [10.439, 6.11, 15.083], [4.206, 8.718, 5.829], [8.638, 3.835, 14.727], [10.081, 9.934, 9.503], [3.962, 8.02, 12.477], [6.074, 6.269, 12.535], [10.24, 0.53, 11.959], [7.197, 1.58, 5.67], [5.751, 10.102, 9.441], [3.193, 4.385, 9.342], [6.373, 8.579, 11.496], [8.646, 0.603, 7.662], [3.729, 4.09, 10.803], [1.56, 3.396, 7.256], [2.054, 3.38, 8.802], [3.38, 7.179, 9.567], [3.418, 4.861, 13.274], [10.289, 7.381, 12.216], [3.865, 0.933, 11.603], [2.579, 8.383, 10.257], [7.62, 7.162, 7.968], [9.89, 1.242, 5.427], [4.726, 0.668, 8.753], [6.374, 10.083, 10.945], [3.525, 2.218, 12.524], [8.622, 8.436, 7.965], [2.623, 8.699, 11.839], [7.742, 6.578, 9.54], [3.868, 1.292, 9.997], [5.698, 3.702, 12.494], [9.582, 4.357, 9.209], [0.354, 4.46, 6.978], [1.294, 8.005, 12.413], [4.675, 0.869, 5.493], [4.265, 4.461, 6.662], [9.355, 8.6, 11.718], [3.661, 10.243, 6.097], [2.493, 5.852, 9.388], [8.454, 5.859, 7.384], [1.623, 6.12, 15.164], [5.608, 1.663, 7.829], [7.644, 4.78, 13.893], [6.298, 7.531, 7.081], [1.743, 3.67, 20.751], [6.461, 1.532, 25.571], [4.746, 8.558, 21.948], [5.023, 1.531, 24.045], [6.01, 1.483, 20.319], [10.279, 5.026, 24.041], [6.136, 10.28, 23.758], [8.906, 5.025, 25.509], [3.61, 6.786, 23.566], [10.273, 1.53, 24.042], [9.85, 2.993, 19.783], [5.021, 8.532, 24.051], [3.608, 10.284, 23.563], [7.609, 10.279, 25.143], [8.868, 3.27, 23.558], [3.627, 6.99, 21.383], [7.611, 6.778, 25.143], [7.612, 3.275, 25.141], [2.167, 8.634, 21.736], [1.681, 2.292, 18.542], [3.65, 8.536, 25.523], [0.449, 4.968, 19.898], [3.75, 6.654, 16.97], [8.861, 6.78, 23.559], [3.447, 10.169, 21.453], [8.61, 10.157, 21.449], [1.209, 8.531, 25.57], [9.929, 4.985, 21.737], [2.359, 6.78, 25.148], [8.624, 3.189, 21.464], [6.144, 3.279, 23.75], [10.052, 1.611, 21.944], [4.256, 1.069, 17.6], [3.515, 3.231, 21.485], [0.895, 3.278, 23.75], [6.467, 5.027, 25.571], [0.86, 1.522, 20.325], [9.78, 6.922, 19.72], [1.833, 0.072, 17.165], [2.36, 3.278, 25.144], [4.874, 3.19, 19.978], [7.383, 2.901, 19.61], [0.888, 6.78, 23.757], [10.15, 10.282, 20.076], [0.886, 10.281, 23.757], [8.453, 6.853, 21.38], [2.356, 10.282, 25.147], [8.902, 8.53, 25.514], [7.16, 4.78, 18.097], [8.421, 6.564, 17.969], [3.652, 1.531, 25.519], [3.617, 3.277, 23.562], [6.094, 4.968, 19.82], [6.136, 6.781, 23.76], [1.215, 5.028, 25.57], [10.273, 8.531, 24.043], [5.028, 5.028, 24.046], [7.528, 8.558, 21.659], [7.36, 4.867, 21.434], [2.1, 10.315, 19.663], [8.858, 10.281, 23.556], [4.485, 5.074, 21.926], [4.816, 1.511, 21.96], [6.462, 8.53, 25.573], [2.348, 1.42, 21.652], [4.317, 5.974, 19.604], [1.209, 1.534, 25.572], [7.488, 1.451, 21.718], [0.84, 8.518, 20.218], [6.572, 9.552, 15.916], [3.655, 5.029, 25.515], [8.902, 1.525, 25.516], [10.022, 8.429, 21.858], [3.472, 8.228, 19.478], [8.477, 3.256, 17.978], [3.539, 10.143, 18.15], [1.372, 7.8, 18.221], [7.981, 3.497, 16.135], [1.892, 5.143, 18.345], [7.215, 6.723, 19.707], [4.579, 0.122, 19.837], [9.606, 4.812, 18.21], [8.575, 10.164, 14.118], [7.573, 1.215, 17.454], [1.775, 6.482, 20.518], [4.114, 4.442, 15.822], [5.589, 9.135, 18.116], [7.251, 10.01, 17.801], [0.452, 0.784, 14.885], [9.686, 0.852, 13.725], [6.71, 7.004, 16.884], [1.215, 1.773, 16.908], [5.425, 8.14, 16.284], [8.838, 2.478, 13.82], [8.562, 8.866, 17.824], [9.974, 6.844, 13.696], [3.436, 5.684, 14.952], [4.667, 7.014, 14.776], [3.698, 9.09, 16.656], [9.949, 2.182, 17.127], [2.772, 6.695, 18.45], [2.05, 2.768, 15.823], [9.641, 6.713, 16.317]]}, "structure_after_r2SCAN": {"cell_angstrom": [10.5, 10.5, 31.0], "elements": "Si O O Si Si Si Si O O Si Si O Si O O O O O O Si O O Si O O O O Si O Si O Si O O O O O O Si O O O Si O Si O Si Si O Si O Si Si O O Si O O O O O O O Si O Si O O O O O O O O O Hf Hf Hf O O O Hf O Hf O Hf O Hf Hf Hf O O O Hf O O Hf Hf O O Hf Hf O O O Hf O O Hf O O Hf O O O O O Hf Hf O O Hf O O Hf O O Hf Hf O O O O O O O O O O O Hf O O O O O Ta Mo O O O O O O O O O O O Mo O Mo O Mo Ta O O O Mo O O O Mo O O", "tags": "0001100000110101011101100110010111110111010011111000110111100100101010101212122222122221221121121121212111221112112121221122122221112112112111221111111111111111111111111111111", "positions_angstrom": [[0.76, 0.581, 6.12], [4.452, 4.374, 8.286], [8.65, 3.185, 7.009], [4.072, 3.68, 12.297], [8.822, 5.463, 10.249], [4.683, 7.5, 6.819], [5.706, 1.906, 6.212], [0.191, 9.733, 6.827], [2.17, 0.05, 5.467], [8.631, 1.666, 6.42], [5.323, 7.362, 11.752], [4.753, 6.747, 10.364], [9.533, 9.768, 7.969], [7.196, 10.135, 19.702], [4.379, 6.017, 6.207], [10.045, 4.339, 14.783], [1.183, 1.844, 7.045], [2.8, 10.251, 12.045], [7.878, 4.648, 11.291], [9.421, 9.948, 10.979], [5.341, 3.475, 5.948], [7.915, 0.045, 10.912], [6.842, 4.796, 12.526], [3.704, 10.429, 7.722], [3.813, 7.754, 8.175], [5.417, 0.418, 11.893], [10.035, 6.167, 11.107], [9.352, 4.511, 7.613], [2.787, 3.875, 6.309], [10.395, 5.904, 15.091], [4.206, 8.718, 5.829], [8.59, 3.646, 14.729], [10.088, 9.906, 9.501], [3.999, 7.963, 12.498], [6.119, 6.24, 12.557], [10.27, 0.438, 11.98], [7.197, 1.58, 5.67], [5.767, 10.103, 9.423], [3.19, 4.383, 9.34], [6.377, 8.532, 11.455], [8.646, 0.603, 7.662], [3.693, 4.056, 10.797], [1.56, 3.396, 7.256], [2.054, 3.38, 8.802], [3.401, 7.164, 9.572], [3.374, 4.79, 13.276], [10.321, 7.304, 12.255], [3.88, 0.888, 11.618], [2.619, 8.36, 10.292], [7.62, 7.162, 7.968], [9.89, 1.242, 5.427], [4.726, 0.668, 8.753], [6.385, 10.042, 10.93], [3.535, 2.175, 12.526], [8.622, 8.436, 7.965], [2.655, 8.648, 11.881], [7.762, 6.57, 9.542], [3.866, 1.255, 10.009], [5.676, 3.679, 12.43], [9.582, 4.357, 9.209], [0.354, 4.46, 6.978], [1.324, 7.94, 12.442], [4.675, 0.869, 5.493], [4.265, 4.461, 6.662], [9.392, 8.52, 11.72], [3.661, 10.243, 6.097], [2.497, 5.852, 9.372], [8.454, 5.859, 7.384], [1.57, 5.885, 15.221], [5.608, 1.663, 7.829], [7.582, 4.621, 13.934], [6.298, 7.531, 7.081], [1.578, 3.336, 20.856], [6.257, 1.166, 25.644], [4.565, 8.189, 22.023], [4.819, 1.165, 24.118], [5.848, 1.139, 20.388], [10.075, 4.66, 24.114], [5.932, 9.914, 23.831], [8.702, 4.659, 25.582], [3.406, 6.42, 23.639], [10.069, 1.164, 24.115], [9.696, 2.632, 19.829], [4.817, 8.166, 24.124], [3.404, 9.918, 23.636], [7.405, 9.913, 25.216], [8.664, 2.905, 23.631], [3.472, 6.618, 21.449], [7.407, 6.412, 25.216], [7.408, 2.91, 25.214], [1.995, 8.275, 21.774], [1.588, 1.962, 18.669], [3.446, 8.17, 25.596], [0.326, 4.62, 19.958], [3.674, 6.298, 16.997], [8.658, 6.415, 23.632], [3.284, 9.802, 21.534], [8.437, 9.804, 21.52], [1.005, 8.165, 25.643], [9.751, 4.638, 21.78], [2.155, 6.415, 25.221], [8.457, 2.839, 21.529], [5.94, 2.913, 23.823], [9.869, 1.256, 22.002], [4.199, 0.704, 17.729], [3.35, 2.873, 21.561], [0.691, 2.912, 23.823], [6.263, 4.661, 25.644], [0.691, 1.152, 20.394], [9.663, 6.596, 19.767], [1.776, -0.201, 17.197], [2.156, 2.912, 25.217], [4.726, 2.836, 20.056], [7.236, 2.563, 19.666], [0.684, 6.414, 23.83], [10.006, 9.919, 20.153], [0.682, 9.916, 23.83], [8.304, 6.497, 21.438], [2.152, 9.916, 25.22], [8.698, 8.165, 25.586], [7.031, 4.414, 18.105], [8.324, 6.224, 18.009], [3.448, 1.165, 25.592], [3.413, 2.911, 23.635], [5.972, 4.588, 19.838], [5.932, 6.416, 23.833], [1.011, 4.662, 25.643], [10.069, 8.165, 24.116], [4.824, 4.662, 24.119], [7.36, 8.2, 21.688], [7.175, 4.5, 21.492], [1.972, 9.945, 19.697], [8.654, 9.915, 23.629], [4.281, 4.711, 22.001], [4.64, 1.154, 22.023], [6.258, 8.164, 25.646], [2.172, 1.054, 21.704], [4.188, 5.597, 19.647], [1.005, 1.168, 25.645], [7.306, 1.108, 21.794], [0.671, 8.15, 20.272], [6.5, 9.25, 15.973], [3.451, 4.664, 25.588], [8.698, 1.159, 25.589], [9.845, 8.062, 21.922], [3.399, 7.857, 19.528], [8.366, 2.908, 18.032], [3.432, 9.789, 18.246], [1.296, 7.471, 18.276], [8.006, 3.254, 16.151], [1.771, 4.815, 18.402], [7.115, 6.332, 19.739], [4.456, -0.277, 19.94], [9.49, 4.482, 18.281], [8.64, 9.964, 14.129], [7.452, 0.931, 17.514], [1.645, 6.139, 20.556], [4.096, 4.137, 15.746], [5.522, 8.816, 18.194], [7.157, 9.704, 17.86], [0.463, 0.68, 14.902], [9.692, 0.71, 13.748], [6.615, 6.686, 16.927], [1.157, 1.503, 17.005], [5.346, 7.853, 16.352], [8.759, 2.287, 13.812], [8.453, 8.54, 17.9], [10.004, 6.74, 13.728], [3.393, 5.466, 15.035], [4.606, 6.81, 14.803], [3.599, 8.752, 16.74], [9.875, 1.852, 17.208], [2.679, 6.347, 18.495], [2.015, 2.555, 16.001], [9.559, 6.408, 16.348]]}, "run_times": ["melt and quench of 2 cells with the learned potential PET-MAD, 64 runs (175 atoms): 2,414 to 6,155 s each on 4 vCPUs (AMD EPYC, Intel Xeon).", "r²SCAN relaxation, 128 runs (175 atoms): 132 to 1,248 s each on 16 vCPUs (AMD EPYC, Intel Xeon).", "HSE06 single point, 4 runs (175 atoms): 655 to 1,782 s each on 16 vCPUs (AMD EPYC, Intel Xeon)."]}